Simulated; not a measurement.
{"formula": "ScVO4", "space_group": "I4_1/a", "property": "point defect", "of": {"defect": "Mg on Sc's site"}, "method": {"name": "HSE06 supercell at one k-point, with the atoms held where r²SCAN left them after a search in PBEsol, and corrected for its size", "program": "VASP 6.6.1, with our DFT code for the band gap and the permittivities, and pydefect 0.10.1 for the correction", "known_error": "Only two deep acceptors' levels were checked, which were 0.06 and 0.13 eV deeper than measured."}, "notes": ["Charges from +3 to −1 were calculated, in a supercell of 96 atoms whose images lie 9.7 Å apart. There, at one mean-value k-point, away from Γ, VASP relaxed 13 defect structures with PBEsol, and then, with r²SCAN, the best at each charge that the defect held. A relaxation stops, often at its first step in the second functional, once it is predicted to gain under 4 meV more in the first or 8 meV in the second, and that gain is counted. One that runs out of steps may have up to 50 meV left. The size correction (after Kumagai and Oba) uses a static permittivity of 16 to 25 by axis.", "This Mg has no valence electron left to give once the defect's charge is −1, so at +1 the further holes are on the host's atoms, some of which may have formed a new bond. Only the nearest neighbours are listed, so longer bonds may be left out.", "In such a compound of V, HSE06's gap may be too wide as well as too narrow, and the levels' depths err with it.", "The remaining notes are on the crystal's structure and ground state.", "In our tests on thirteen oxides of pentavalent V, the gap in r²SCAN was from 13% narrower than the measured one to 30% wider, and more often wider."], "caution": "Some of these results are doubtful; see the notes after them.", "values": {"host_band_gap_eV": 3.98, "stable_charges": [1, -1], "transition_levels": [{"charges": "+1/-1", "above_valence_band_eV": 1.05, "below_conduction_band_eV": 2.93}]}, "structure": {"origin_choice": 2, "cell": {"a": 4.851, "c": 10.621}, "sites": [["Sc", "4a", 0, 0.25, 0.125], ["V", "4b", 0, 0.25, 0.625], ["O", "16f", 0.1617, 0.0111, 0.2928]], "relaxed_in": "r²SCAN", "starting_structure": "a calculated one from the Open Quantum Materials Database"}, "ground_state": {"method": "r²SCAN", "program": "our DFT code", "energy_above_hull_meV_per_atom": 24, "magnetic_order": "none"}, "notes_on_the_results": {"notes": ["VASP then ran HSE06 on four of the defect's structures and on the perfect cell, with the atoms held. Those are the states that were stable in r²SCAN or might become so, and the hybrid hasn't tested any other charge. The valence-band top is the perfect cell's highest level, moved by r²SCAN's step from its k-point to the true top, and the gap of 4.0 eV is HSE06's by our DFT code.", "As the Fermi level rises through the gap, the defect's charge goes from +1 to −1. (+1/−1) lies 1.05 eV above the valence-band top and 2.93 eV below the conduction-band bottom. It takes more than one electron at once (negative U), and there the charge 0 lies 0.47 eV higher.", "Counting from the valence-band top, the study from r²SCAN's energies, in the same gap, has (+1/−1) at 0.89 eV.", "At a charge of −1, it has 8 O at 2.21 to 2.30 Å, where Sc had 8 O at 2.19 to 2.27 Å. At a charge of +1, it has 8 O at 2.09 to 2.51 Å, where Sc had 8 O at 2.19 to 2.27 Å, and lies 0.3 Å off the site, and one O atom has moved 0.9 Å off its site.", "At a charge of +1, HSE06 leaves a force of 1.1 eV/Å, net of any in the perfect cell, on an atom, so that state might gain up to some tenths of an eV by relaxing.", "The remaining notes are on the crystal's structure and ground state.", "The crystal lies 24 meV per atom above another structure of this formula, a measured one (COD 4501809) in space group I4_1/amd."]}, "run_times": {"this_property": ["Our DFT code, r²SCAN single point (12 atoms, 75 k-points): 4 s on 4 vCPUs (AMD EPYC).", "Our DFT code, HSE06 single point with band energies (12 atoms, 75 k-points, bands at 1 k-point): 24 s on 16 vCPUs (AMD EPYC).", "Our DFT code, r²SCAN single point with band energies (12 atoms, 147 k-points, bands at 4 k-points): 6 s on 4 vCPUs (AMD EPYC).", "Our DFT code, r²SCAN DFPT Γ-point phonons, permittivity and Born charges with their ground state (12 atoms, 128 k-points, further k-points of its own for the field's response): 15 s on 16 vCPUs (AMD EPYC).", "pydefect, finite-size charge corrections, 22 runs: 2 to 7 s each on 4 vCPUs, summing to 74 s.", "Its runs, timed or not, include those on the perfect crystal, and the semilocal search for the defect's structures."]}}